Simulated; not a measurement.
{"formula": "LuTiO3", "space_group": "Pnma", "property": "lattice thermal conductivity", "of": {"temperature_K": 300}, "method": {"name": "the phonons' Boltzmann equation with three-phonon, four-phonon and isotope scattering but none by spins, and wave-like tunnelling between branches, on forces from r²SCAN+U", "program": "The DFT code, phono3py 4.13 and FourPhonon 1.3, with our own scripts for the force constants", "known_error": "In our test of r²SCAN near 300 K on 44 crystals that are bonded in three dimensions, it lay typically 13% above single crystals' measured values and 50% above polycrystals', and one in ten was off by a factor of 2. None of those was a metal or a magnet, or held hydrogen."}, "notes": ["The crystal is taken as perfectly ordered, and any mixing of its elements on one kind of site, as in a solid solution, would usually lower the conductivity, and greatly if their masses differ widely.", "The conductivity is a mean over directions, for the perfect lattice as it is at 0 K, whether or not that survives to this temperature.", "The force constants were fitted to the forces in 70 randomly displaced supercells, with Born charges found by perturbation theory with PBEsol+U, on the crystal as relaxed in that, with a U of 4 eV on Ti.", "The forces are those of the ferromagnetic state that was calculated, at 0 K. Heat that the spins carry is left out, and so is their scattering of phonons. That scattering would lower the lattice's part, above all where the spins are disordered. In our test at 300 K, MnF₂, MnO and MnTe, and NiO and Fe₂O₃ with a U, came out at 0.7 to 1.4 times their measured conductivities, but Cr₂O₃ at 3.4 times.", "The strongest bonds set the cubic forces' share, which says little of a loosely held atom.", "The carriers' medians are weighted by the heat that each mode carries, and that of the free path needn't be the product of the other two. These medians follow whichever modes still carry the heat, so more scattering can raise them.", "Branches are counted from the lowest at each wavevector.", "The phonons' mesh has 315 wavevectors, and a listed mode's share of the heat is that of all its equivalent wavevectors together. The modes nearest Γ also stand for the longer waves that the mesh misses, so their shares, and those of the lowest frequencies, depend on the mesh.", "Tunnelling between branches is in the conductivity, and is left out of the shares of the heat and of the medians.", "The grains' walls are taken to scatter every phonon. The values by axis within one grain have the bulk crystal's tunnelling.", "An element's sites are numbered in the order in which the structure lists them.", "The heat capacity and the diffusivity too are the vibrations' alone.", "Wavevectors q are in the reciprocal axes of the conventional cell.", "The remaining notes are on the crystal's structure and ground state.", "r²SCAN+U can choose the wrong magnetic order, or give one to a crystal that really has none.", "A U can give moments to a compound with one d electron that really has none, as it does the metal SrVO₃, and VO₂, whose ions really pair."], "structure": {"cell": {"a": 5.66, "b": 7.578, "c": 5.261}, "sites": [["Lu", "4c", 0.0759, 0.25, 0.4753], ["Ti", "4a", 0, 0, 0], ["O", "4c", 0.4475, 0.25, 0.6358], ["O", "8d", 0.1865, 0.5633, 0.6878]], "relaxed_in": "r²SCAN+U (U = 1.4 eV on Ti)", "starting_structure": "a calculated one from the Open Quantum Materials Database"}, "values": {"conductivity_W_per_m_K": 4.4, "conductivity_by_axis_W_per_m_K": {"a": 5.0, "b": 4.0, "c": 4.3}, "isotopically_pure_conductivity_W_per_m_K": 4.5, "conductivity_in_100_nm_grains_W_per_m_K": 3.2, "conductivity_by_axis_within_one_100_nm_grain_W_per_m_K": {"a": 3.2, "b": 3.3, "c": 3.0}, "frequency_below_which_heat_is_carried_in_100_nm_grains_cm-1": {"50%": 77, "90%": 359}, "percent_of_heat_by_the_lowest_three_branches_in_100_nm_grains": 53, "lattice_thermal_diffusivity_mm2_per_s": 1.5, "isochoric_heat_capacity_MJ_per_m3_K": 2.9, "heat_carriers": {"median_free_path_nm": 31, "median_speed_km_per_s": 2.7, "median_lifetime_ps": 10, "percent_of_heat_capacity_that_carries_half_the_heat": 0.56}, "frequency_below_which_heat_is_carried_cm-1": {"50%": 57, "90%": 305}, "percent_of_heat_by_frequency_cm-1": {"0 to 50": 36, "50 to 100": 35, "100 to 150": 6, "150 to 200": 3, "200 to 250": 5, "250 to 300": 5, "300 to 350": 3, "350 to 400": 3, "over 400": 4}, "percent_of_heat_by_branch": {"1": 20, "2": 19, "3": 28, "4": 2, "5": 1, "6": 0, "7 to 60": 30}, "modes_that_carry_the_most_heat": [{"branch": 3, "at": "q = (1/7, 0, 0)", "equivalent_wavevectors": 2, "frequency_cm-1": 55, "speed_km_per_s": 6.1, "lifetime_ps": 36, "percent_of_heat": 7.8}, {"branch": 3, "at": "q = (0, 0, 1/9)", "equivalent_wavevectors": 2, "frequency_cm-1": 43, "speed_km_per_s": 5.8, "lifetime_ps": 39, "percent_of_heat": 5.9}, {"branch": 2, "at": "q = (1/7, 0, 1/9)", "equivalent_wavevectors": 4, "frequency_cm-1": 35, "speed_km_per_s": 3.0, "lifetime_ps": 47, "percent_of_heat": 4.0}, {"branch": 3, "at": "q = (1/7, 0, 1/9)", "equivalent_wavevectors": 4, "frequency_cm-1": 66, "speed_km_per_s": 5.3, "lifetime_ps": 11, "percent_of_heat": 2.9}, {"branch": 3, "at": "q = (0, 1/5, 0)", "equivalent_wavevectors": 2, "frequency_cm-1": 46, "speed_km_per_s": 4.6, "lifetime_ps": 22, "percent_of_heat": 2.9}, {"branch": 3, "at": "q = (0, 1/5, 1/9)", "equivalent_wavevectors": 4, "frequency_cm-1": 60, "speed_km_per_s": 4.5, "lifetime_ps": 13, "percent_of_heat": 2.6}, {"branch": 2, "at": "q = (1/7, 0, 0)", "equivalent_wavevectors": 2, "frequency_cm-1": 29, "speed_km_per_s": 3.3, "lifetime_ps": 36, "percent_of_heat": 2.3}, {"branch": 1, "at": "q = (0, 1/5, 0)", "equivalent_wavevectors": 2, "frequency_cm-1": 26, "speed_km_per_s": 2.9, "lifetime_ps": 44, "percent_of_heat": 2.3}], "heat_capacity_weighted_anharmonic_linewidth_percent_of_frequency": 2.5, "cubic_forces_at_classical_thermal_displacements_percent_of_harmonic": 14, "four_phonon_percent_of_heat_carrying_phonons_scattering": 10, "tunnelling_percent_of_conductivity": 11}, "ground_state": {"method": "r²SCAN+U", "program": "dft", "energy_above_hull_meV_per_atom": 0, "magnetic_order": "ferromagnetic"}, "notes_on_the_results": {"notes": ["The conductivity would be 10% higher without four-phonon scattering, and unchanged in the relaxation-time approximation.", "Our own correction for the longest sound waves, which phono3py's mesh samples poorly, gives 16% of the conductivity.", "Tunnelling isn't calculated again for the mean values without four-phonon scattering, with one isotope of each element and in grains, but is held at 0.50 W/(m K).", "By the fitted force constants, the lowest optical mode at Γ is 79 cm⁻¹, moving the atoms mostly along b, with 83% of its kinetic energy on Lu and 13% on O (13% on O2); and the lowest mode of the waves that double the cell, at q = (0, 1/2, 0), is 62 cm⁻¹, moving the atoms mostly along c, with 75% of its kinetic energy on Lu, 14% on O and 11% on Ti.", "A separate calculation of its harmonic spectrum, by frozen waves, found no imaginary mode at its own wavevectors."]}, "run_times": {"this_property": ["Drawing of randomly displaced supercells: 3 s on 4 vCPUs (Intel Xeon).", "r²SCAN+U single point, 16 runs (spin-polarised): from 5 s (60 atoms, 12 k-points) to 7 s (100 atoms, 12 k-points) on one H100 GPU, summing to 94 s.", "r²SCAN+U single point, 46 runs (spin-polarised): from 39 s (60 atoms, 12 k-points) to 7.4 min (100 atoms, 18 k-points) on 16 vCPUs, summing to 96 min.", "r²SCAN+U single point, 12 runs (spin-polarised): from 1.8 min to 19 min (both of those: 60 atoms, 12 k-points) on 4 vCPUs, summing to 69 min.", "PBEsol+U single point, 5 runs (20 atoms, spin-polarised): from 7 s (24 k-points, light settings) to 88 s (180 k-points) on 4 vCPUs, summing to 2.6 min.", "PBEsol+U search for the lowest filling of the orbitals, 2 runs (20 atoms, 18 k-points, spin-polarised, light settings): 16 s to 2.1 min each on 4 vCPUs (Intel Xeon 6975P-C).", "PBEsol+U relaxation (20 atoms, 54 k-points, spin-polarised, 6 steps): 33 s on 4 vCPUs (AMD EPYC 9R45).", "PBEsol+U single point with band energies, 2 runs (20 atoms, 180 k-points, spin-polarised): 45 s (bands at 74 k-points) and 74 s (bands at 32 k-points) on 4 vCPUs (Intel Xeon).", "PBEsol+U DFPT permittivity and Born charges with their ground state (20 atoms, 72 k-points, 288-point k-mesh for the field's response in a reduced basis, spin-polarised): 3.7 min on 16 vCPUs (AMD EPYC).", "phono3py and FourPhonon, phonon Boltzmann transport with three-phonon scattering and randomly sampled four-phonon processes, after a fit of force constants to given forces (20 atoms, 315 three-phonon q-points): 5.6 min on 16 vCPUs (AMD EPYC).", "Together these used 33 vCPU-hours and 94 s of an H100."]}}